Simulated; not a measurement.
{"formula": "Sc3AuZn8", "space_group": "R3m", "property": "relaxed structure and formation energy", "method": {"name": "r²SCAN", "program": "dft", "known_error": "On alloys and other crystals with few anions or none in our tests, it missed measured formation enthalpies by 0.05 eV per atom and volumes by 1.5% on average. Its competing phases and elements may have used any of our builds. Put on one zero, their energies agreed within 0.13 meV per atom in nine of ten, but about one magnetic run in fifty ended in another state."}, "notes": ["A learned potential took the relaxation's first steps, and DFT finished it. No distortion of lower symmetry was looked for, except any that an order of spins or orbitals brings, so the crystal may be unstable against one.", "The values with spin–orbit coupling rest on a further run, with no atom moved. All the others leave it out.", "The hull is built from a list of measured and predicted phases of these elements, in the same method. Most of those were relaxed by a learned potential and then loosely by DFT, which in a few left the potential's cell as it was.", "In our tests the cohesive energies of 22 transition metals missed by 0.4 eV per atom on average, and a compound carries its elements' errors in proportion.", "The states at the Fermi level are averaged over about 0.1 eV.", "A label such as Sc1 counts that element's sites, in the structure's order.", "The formation energy is relative to hcp Sc (ferromagnetic in r²SCAN, unlike the real metal; the moments lower that metal by about 40 meV per Sc atom), fcc Au and hcp Zn.", "Our list of phases has no other structure of this formula, so none was compared."], "structure": {"cell": {"a": 5.126, "c": 25.334}, "sites": [["Sc", "3a", 0, 0, 0], ["Sc", "3a", 0, 0, 0.1257], ["Sc", "3a", 0, 0, 0.5068], ["Au", "3a", 0, 0, 0.6269], ["Zn", "3a", 0, 0, 0.3144], ["Zn", "3a", 0, 0, 0.8152], ["Zn", "9b", 0.1656, 0.8344, 0.3982], ["Zn", "9b", 0.1665, 0.8335, 0.8976]], "relaxed_in": "r²SCAN", "before_relaxation": {"source": "a calculated one from the Alexandria database", "space_group": "R3m", "cell": {"a": 5.192, "c": 25.514}, "sites": [["Sc", "3a", 0, 0, 0], ["Sc", "3a", 0, 0, 0.1252], ["Sc", "3a", 0, 0, 0.5062], ["Au", "3a", 0, 0, 0.6272], ["Zn", "3a", 0, 0, 0.3142], ["Zn", "3a", 0, 0, 0.8145], ["Zn", "9b", 0.1657, 0.8343, 0.3981], ["Zn", "9b", 0.1665, 0.8335, 0.8969]]}}, "values": {"formation_energy_eV_per_atom": -0.367, "energy_above_hull_meV_per_atom": 49, "cohesive_energy_eV_per_atom": 2.64, "band_gap_eV": 0.0, "states_at_fermi_level_per_eV_per_atom": 0.45, "unenhanced_sommerfeld_coefficient_mJ_per_K2_per_mol_of_atoms": 1.06, "density_g_per_cm3": 7.39, "volume_Å3_per_atom": 16.01, "magnetic_order": "none", "formation_energy_with_spin_orbit_eV_per_atom": -0.37, "band_gap_with_spin_orbit_eV": 0.0, "states_at_fermi_level_with_spin_orbit_per_eV_per_atom": 0.45, "dimensions_of_bonding": 3, "is_polar": true, "nearest_neighbours_Å": {"Zn–Zn": 2.55, "Sc–Zn": 2.95, "Au–Zn": 3.01}, "neighbours": {"Sc1": "12 Zn (3 at 2.99, 3 at 3.00 and 6 at 3.04 Å), 3 Au at 3.13 Å and 1 Sc at 3.18 Å", "Sc2": "12 Zn (6 at 2.99, 3 at 3.02 and 3 at 3.05 Å) and 4 Sc (1 at 3.18 and 3 at 3.20 Å)", "Sc3": "12 Zn (6 at 2.95, 3 at 3.03 and 3 at 3.12 Å), 1 Au at 3.04 Å and 3 Sc at 3.20 Å", "Au": "12 Zn (9 at 3.01 and 3 at 3.04 Å) and 4 Sc (1 at 3.04 and 3 at 3.13 Å)", "Zn1": "6 Zn at 2.58 Å, 3 Sc at 3.00 Å and 3 Au at 3.01 Å [icosahedron]", "Zn2": "6 Zn (3 at 2.56 and 3 at 2.59 Å) and 6 Sc (3 at 3.02 and 3 at 3.03 Å) [icosahedron]", "Zn3": "6 Zn (2 at 2.55, 3 at 2.58 and 1 at 2.59 Å), 5 Sc (2 at 2.99, 2 at 3.04 and 1 at 3.12 Å) and 1 Au at 3.04 Å [icosahedron]", "Zn4": "6 Zn (5 at 2.56 and 1 at 2.58 Å), 4 Sc (2 at 2.95, 1 at 2.99 and 1 at 3.05 Å) and 2 Au at 3.01 Å [icosahedron]"}, "lowest_mixture_of_other_formulas": [{"formula": "ScZn3", "space_group": "Pnma", "share_of_atoms": 0.542, "formation_energy_eV_per_atom": -0.359, "structure_is_by_analogy": true}, {"formula": "ScAuZn", "space_group": "P-62m", "share_of_atoms": 0.25, "formation_energy_eV_per_atom": -0.669, "structure_is_from": "OQMD"}, {"formula": "Sc3Zn17", "space_group": "Im-3", "share_of_atoms": 0.208, "formation_energy_eV_per_atom": -0.263, "structure_is_from": "the Materials Project"}], "energy_above_that_mixture_meV_per_atom": 49}, "notes_on_the_results": {"notes": ["No lower state came from starting with parallel or opposed spins. The first, coarse run had moments, which died in the relaxation."]}, "run_times": {"relaxation_and_ground_state": ["The learned potential PET-MAD, first guess at the structure, which DFT may not use (12 atoms): 9 s on 4 vCPUs (AMD EPYC).", "r²SCAN single point, 8 runs (12 atoms): from 12 s (196 k-points, light settings) to 41 s (196 k-points, spin-polarised, light settings) on 4 vCPUs (AMD EPYC), summing to 3.4 min.", "r²SCAN single point, 4 runs (24 atoms, spin-polarised, light settings): from 21 s (98 k-points) to 92 s (100 k-points) on 16 vCPUs (AMD EPYC), summing to 3.5 min.", "r²SCAN relaxation, 2 runs (12 atoms, 242 k-points, spin-polarised, 5 steps): 32 to 39 s each on 16 vCPUs (AMD EPYC).", "r²SCAN single point with band energies (12 atoms, 256 k-points, bands at 150 k-points): 19 s on 16 vCPUs (AMD EPYC).", "r²SCAN single point with density of states (12 atoms, 108 k-points, 864-point k-mesh for the density of states): 13 s on 16 vCPUs (AMD EPYC).", "r²SCAN+SOC single point with density of states (12 atoms, 108 k-points, 864-point k-mesh for the density of states): 29 s on 16 vCPUs (AMD EPYC).", "Together these used 1.8 vCPU-hours."]}}